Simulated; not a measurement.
{"series": "Ions by the loss of CF3 from Zn(CF3)X, in the gas", "what_changes": "the ligand X", "about": "These values are gathered from the members' own records, and the series may have further members that aren't given here. A pair of members is compared in the methods that have both. The methods disagree on it if two put it in opposite orders, each by more than any stated margin, and it's otherwise too close to tell if one is within that margin. Signs are counted likewise. A percentage is null where the mean size is within the margin. Agreement between methods doesn't show that they're right.", "quantities": [{"quantity": "the threshold at 0 K of dissociative attachment, with the electron on what is lost, in eV", "methods_and_checks": ["A threshold is the least energy that an electron has to bring for the parts at rest, with no barrier or resonance calculated, and a negative one means that the step gives out energy. Single points in PySCF, in a triple-zeta basis with diffuse functions (quadruple zeta for CCSD(T)), on ωB97X-D3(BJ) structures, with a shared spin–orbit shift and, unless the value is vertical, zero-point energy. A member may never have been made. Each ion has the lowest form that any start reached. Other isomers weren't searched for, and may lie lower. Thresholds of attachment aren't checked against measurements."], "members": [{"member": "e⁻ + ZnH(CF3) → ZnH + CF3⁻ (X = H)", "ωB97M-V": 1.38, "PBE0-D3(BJ)": 1.46, "r²SCAN-D4": 1.41, "B2GP-PLYP-D3(BJ)": 1.44, "CCSD(T)": 1.55}, {"member": "e⁻ + ZnMe(CF3) → ZnMe + CF3⁻ (X = Me)", "ωB97M-V": 1.45, "PBE0-D3(BJ)": 1.53, "r²SCAN-D4": 1.48, "B2GP-PLYP-D3(BJ)": 1.49, "CCSD(T)": 1.59}, {"member": "e⁻ + ZnEt(CF3) → ZnEt + CF3⁻ (X = Et)", "ωB97M-V": 1.4, "PBE0-D3(BJ)": 1.47, "r²SCAN-D4": 1.42, "B2GP-PLYP-D3(BJ)": 1.43}, {"member": "e⁻ + Zn(CF3)2 → Zn(CF3) + CF3⁻ (X = CF3, trifluoromethyl)", "ωB97M-V": 1.27, "PBE0-D3(BJ)": 1.35, "r²SCAN-D4": 1.3, "B2GP-PLYP-D3(BJ)": 1.31}], "agreement": {"margin": 0.05, "all methods": {"on_each_member's_sign": {"agree": 4, "disagree": 0}, "on_each_pair's_order": {"agree": 3, "disagree": 0, "too_close_to_tell": 3}}, "PBE0-D3(BJ) against ωB97M-V": {"on_each_member's_sign": {"agree": 4, "disagree": 0}, "on_each_pair's_order": {"agree": 4, "disagree": 0, "too_close_to_tell": 2}, "mean_difference": 0.0775, "mean_absolute_difference_as_percent_of_the_mean_size": 5.6, "mean_absolute_difference_in_changes_between_members_as_percent_of_their_mean_size": 5.4}, "r²SCAN-D4 against ωB97M-V": {"on_each_member's_sign": {"agree": 4, "disagree": 0}, "on_each_pair's_order": {"agree": 4, "disagree": 0, "too_close_to_tell": 2}, "mean_difference": 0.0275, "mean_absolute_difference_as_percent_of_the_mean_size": 2.0, "mean_absolute_difference_in_changes_between_members_as_percent_of_their_mean_size": 5.4}, "B2GP-PLYP-D3(BJ) against ωB97M-V": {"on_each_member's_sign": {"agree": 4, "disagree": 0}, "on_each_pair's_order": {"agree": 3, "disagree": 0, "too_close_to_tell": 3}, "mean_difference": 0.0425, "mean_absolute_difference_as_percent_of_the_mean_size": 3.1, "mean_absolute_difference_in_changes_between_members_as_percent_of_their_mean_size": 16.1}, "CCSD(T) against ωB97M-V": {"on_each_member's_sign": {"agree": 2, "disagree": 0}, "on_each_pair's_order": {"agree": 0, "disagree": 0, "too_close_to_tell": 1}, "mean_difference": 0.155, "mean_absolute_difference_as_percent_of_the_mean_size": 11.0, "mean_absolute_difference_in_changes_between_members_as_percent_of_their_mean_size": 42.9}}}, {"quantity": "the threshold at 0 K of dissociative ionisation, in eV", "methods_and_checks": ["A threshold is the least energy that an electron has to bring for the parts at rest, with no barrier or resonance calculated, and a negative one means that the step gives out energy. Single points in PySCF, in a triple-zeta basis with diffuse functions (quadruple zeta for CCSD(T)), on ωB97X-D3(BJ) structures, with a shared spin–orbit shift and, unless the value is vertical, zero-point energy. A member may never have been made. Each ion has the lowest form that any start reached. Other isomers weren't searched for, and may lie lower. The check that follows covers only the members that are marked as within it. On 16 measured thresholds of dissociative ionisation (of halomethanes, three hydrides and three carbonyls), ωB97M-V is off by a mean of 0.25 eV (2.1%), which passes the limit of 3% that was set beforehand, as do its trends."], "members": [{"member": "e⁻ + ZnH(CF3) → ZnH⁺ + CF3 + 2 e⁻ (X = H)", "ωB97M-V": 11.04, "PBE0-D3(BJ)": 10.88, "r²SCAN-D4": 11.02, "B2GP-PLYP-D3(BJ)": 10.96, "CCSD(T)": 11.13}, {"member": "e⁻ + ZnMe(CF3) → ZnMe⁺ + CF3 + 2 e⁻ (X = Me)", "ωB97M-V": 10.54, "PBE0-D3(BJ)": 10.33, "r²SCAN-D4": 10.43, "B2GP-PLYP-D3(BJ)": 10.38, "CCSD(T)": 10.6}, {"member": "e⁻ + ZnEt(CF3) → ZnEt⁺ + CF3 + 2 e⁻ (X = Et)", "ωB97M-V": 10.21, "PBE0-D3(BJ)": 9.95, "r²SCAN-D4": 10.02, "B2GP-PLYP-D3(BJ)": 10.02}, {"member": "e⁻ + Zn(CF3)2 → Zn(CF3)⁺ + CF3 + 2 e⁻ (X = CF3, trifluoromethyl)", "ωB97M-V": 11.31, "PBE0-D3(BJ)": 11.02, "r²SCAN-D4": 11.06, "B2GP-PLYP-D3(BJ)": 11.19}], "agreement": {"margin": 0.05, "all methods": {"on_each_member's_sign": {"agree": 4, "disagree": 0}, "on_each_pair's_order": {"agree": 5, "disagree": 0, "too_close_to_tell": 1}}, "PBE0-D3(BJ) against ωB97M-V": {"on_each_member's_sign": {"agree": 4, "disagree": 0}, "on_each_pair's_order": {"agree": 6, "disagree": 0}, "mean_difference": -0.23, "mean_absolute_difference_as_percent_of_the_mean_size": 2.1, "mean_absolute_difference_in_changes_between_members_as_percent_of_their_mean_size": 11.6}, "r²SCAN-D4 against ωB97M-V": {"on_each_member's_sign": {"agree": 4, "disagree": 0}, "on_each_pair's_order": {"agree": 5, "disagree": 0, "too_close_to_tell": 1}, "mean_difference": -0.143, "mean_absolute_difference_as_percent_of_the_mean_size": 1.3, "mean_absolute_difference_in_changes_between_members_as_percent_of_their_mean_size": 20.3}, "B2GP-PLYP-D3(BJ) against ωB97M-V": {"on_each_member's_sign": {"agree": 4, "disagree": 0}, "on_each_pair's_order": {"agree": 6, "disagree": 0}, "mean_difference": -0.137, "mean_absolute_difference_as_percent_of_the_mean_size": 1.3, "mean_absolute_difference_in_changes_between_members_as_percent_of_their_mean_size": 9.7}, "CCSD(T) against ωB97M-V": {"on_each_member's_sign": {"agree": 2, "disagree": 0}, "on_each_pair's_order": {"agree": 1, "disagree": 0}, "mean_difference": 0.075, "mean_absolute_difference_as_percent_of_the_mean_size": 0.7, "mean_absolute_difference_in_changes_between_members_as_percent_of_their_mean_size": 6.0}}}, {"quantity": "the threshold at 0 K of dissociative attachment, with the electron on what remains, in eV", "methods_and_checks": ["A threshold is the least energy that an electron has to bring for the parts at rest, with no barrier or resonance calculated, and a negative one means that the step gives out energy. Single points in PySCF, in a triple-zeta basis with diffuse functions (quadruple zeta for CCSD(T)), on ωB97X-D3(BJ) structures, with a shared spin–orbit shift and, unless the value is vertical, zero-point energy. A member may never have been made. Each ion has the lowest form that any start reached. Other isomers weren't searched for, and may lie lower. Thresholds of attachment aren't checked against measurements."], "members": [{"member": "e⁻ + ZnH(CF3) → ZnH⁻ + CF3 (X = H)", "ωB97M-V": 2.39, "PBE0-D3(BJ)": 2.19, "r²SCAN-D4": 2.18, "B2GP-PLYP-D3(BJ)": 2.37, "CCSD(T)": 2.47}, {"member": "e⁻ + ZnMe(CF3) → ZnMe⁻ + CF3 (X = Me)", "ωB97M-V": 2.48, "PBE0-D3(BJ)": 2.27, "r²SCAN-D4": 2.26, "B2GP-PLYP-D3(BJ)": 2.38, "CCSD(T)": 2.5}, {"member": "e⁻ + ZnEt(CF3) → ZnEt⁻ + CF3 (X = Et)", "ωB97M-V": 2.46, "PBE0-D3(BJ)": 2.26, "r²SCAN-D4": 2.24, "B2GP-PLYP-D3(BJ)": 2.36}, {"member": "e⁻ + Zn(CF3)2 → Zn(CF3)⁻ + CF3 (X = CF3, trifluoromethyl)", "ωB97M-V": 1.32, "PBE0-D3(BJ)": 1.21, "r²SCAN-D4": 1.19, "B2GP-PLYP-D3(BJ)": 1.23}], "agreement": {"margin": 0.05, "all methods": {"on_each_member's_sign": {"agree": 4, "disagree": 0}, "on_each_pair's_order": {"agree": 3, "disagree": 0, "too_close_to_tell": 3}}, "PBE0-D3(BJ) against ωB97M-V": {"on_each_member's_sign": {"agree": 4, "disagree": 0}, "on_each_pair's_order": {"agree": 5, "disagree": 0, "too_close_to_tell": 1}, "mean_difference": -0.18, "mean_absolute_difference_as_percent_of_the_mean_size": 8.3, "mean_absolute_difference_in_changes_between_members_as_percent_of_their_mean_size": 8.5}, "r²SCAN-D4 against ωB97M-V": {"on_each_member's_sign": {"agree": 4, "disagree": 0}, "on_each_pair's_order": {"agree": 5, "disagree": 0, "too_close_to_tell": 1}, "mean_difference": -0.195, "mean_absolute_difference_as_percent_of_the_mean_size": 9.0, "mean_absolute_difference_in_changes_between_members_as_percent_of_their_mean_size": 7.9}, "B2GP-PLYP-D3(BJ) against ωB97M-V": {"on_each_member's_sign": {"agree": 4, "disagree": 0}, "on_each_pair's_order": {"agree": 3, "disagree": 0, "too_close_to_tell": 3}, "mean_difference": -0.0775, "mean_absolute_difference_as_percent_of_the_mean_size": 3.6, "mean_absolute_difference_in_changes_between_members_as_percent_of_their_mean_size": 7.0}, "CCSD(T) against ωB97M-V": {"on_each_member's_sign": {"agree": 2, "disagree": 0}, "on_each_pair's_order": {"agree": 0, "disagree": 0, "too_close_to_tell": 1}, "mean_difference": 0.05, "mean_absolute_difference_as_percent_of_the_mean_size": 2.1, "mean_absolute_difference_in_changes_between_members_as_percent_of_their_mean_size": 66.7}}}]}